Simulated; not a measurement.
{"compound": "Mn2(C7H12N3)2(C5H5)2", "formula": "C24H34Mn2N6", "g_per_mol": 516.5, "ligands_with_charges_guessed_from_their_bond_lengths": {"C7H12N3": "C1CN=C2[N-]CCCN2C1, bound by 2 N to 2 metal atoms", "C5H5": "c1cc[cH-]c1, bound by 5 C"}, "crystal": "The start is a measured structure (at 180 K, Brinkmann et al., 2007, doi:10.1039/b700409e; COD 7005296). As it's used here, it's in P-1 and is made of molecules, with 1 C24H34Mn2N6 in a primitive cell.", "method": "Plane-wave PAW DFT in VASP 6.6.1, at 520 eV, without spin–orbit coupling. rev-vdW-DF2 relaxed the crystal, with its cell and in its starting symmetry unless a mode at Γ proved clearly unstable, and the free molecule. r²SCAN-D4, r²SCAN+rVV10 and, in all but the dearest crystals, PBE0-D4 are single points on those structures. The compound is taken to stay this crystal and to evaporate whole: melting, other crystal forms, the loss of a ligand and decomposition weren't calculated, so a value doesn't show that it can be sublimed. Each molecule is in a cube that keeps it over 9 Å from its images, with a dipole correction. The crystal's k-mesh is 2×2×2 for its energies, in a primitive cell of 8.1×9.0×9.2 Å. PBE0's exact exchange is cut off at 7 Å in both phases. No other size of molecule was tried in the vapour. Every method shares rev-vdW-DF2's harmonic vibrations. The crystal has no thermal expansion or disorder, which overstates the entropy of sublimation and the pressure. The gas is ideal, with one conformer and any mirror image. Above its melting point the real pressure is the liquid's, which is lower. The vibrations come from finite differences, of 0.007 Å in the gas and 0.007 Å in the crystal, in a cell of 198 atoms at one k-point, with Phonopy and no dipole–dipole correction. Imaginary modes count as real, and none as under 8 cm⁻¹. By our own approximation, each group that can turn has a weak further spring, so that its entropy tends to a free rotor's and doesn't grow without limit.", "known_errors": ["In a check against measurements, rev-vdW-DF2 met our marks for enthalpies and temperatures, but missed our mark for changes between like compounds. They're mostly halides, carbonyls, cyclopentadienyls and β-diketonates, with no amide or alkoxide. Some vibrations, single points and gases' shapes were redone after its first scores.", "On 69 measured crystals the enthalpy's mean error was 13% in rev-vdW-DF2, 13% in r²SCAN-D4, 19% in r²SCAN+rVV10 and 11% in PBE0-D4, with biases of +8%, +3%, +17% and +3%. Part of that is the measurements', as two of one compound differ by 13% on average, in the 39 that have several. In rev-vdW-DF2 the change between 92 like pairs was off by 14 kJ/mol (81% of its mean size), with the right sign in 40 of the 53 changes of 10 kJ/mol or more.", "On 29, the kelvins at which a measured pressure is reached were off by 8%, 12%, 8% and 12%, in that order of methods, and the pressures by a mean 1.0, 1.6, 1.0 and 1.7 powers of ten. For the 16 metal-organics, hypothetical packings included, log10 of the calculated pressure over the measured one averaged +1.2, +1.9, +0.1 and +2.4, and 9 M(acac)3's entropies of sublimation were 12 to 20% too high, which r²SCAN+rVV10's high enthalpies offset.", "Hypothetical packings were off by 24% in 25 enthalpies and 15% in 6 temperatures, in rev-vdW-DF2. The worst temperature, ZrBr4's, was off by -44%.", "A second DFT program, our DFT code, repeated 44 early crystals' static energies on the same structures. It differed by a mean 1.5% in r²SCAN+rVV10, but was always lower in rev-vdW-DF2: by 4 to 7% for compounds with carbon, and by up to 18% for halides.", "In small crystals, 680 eV (six tested) or finer grids (five) moved the static energies by 0.6% at most. Another 3 Å on the least vacuum and the mesh's least repeat (eleven) moved them by up to 0.3%, or 2% in SbI3. A larger cell for the vibrations moved six crystals' entropies by up to 1.6%, and their lowest optical modes by up to 7%, but in 39 whose first cell had forces of over 0.04 eV/Å it moved the entropy by up to 6%, and in 17 of those a low mode by 10 to 58%. ", "For a random 30 early molecules of over 35 atoms, a longer search of the gas's shapes, from another seed, gained at most 0.6 kJ/mol (0.3% of the static energy). "], "spin": {"net_unpaired_electrons": "0 (opposed spins)", "about": "The lowest that a first search found in r²SCAN, for the molecule in its starting shape. It's held in both phases, with the crystal's molecules parallel. The others may differ in a metal's own spin, and so needn't be a ladder of couplings. A second search started with some metals' moments reversed or lowered, and the others are the lowest from both. The monomer's spin was chosen separately.", "others_in_kJ_per_mol_above_it": {"10": 7, "2 (partly opposed)": 145, "8": 153, "4 (partly opposed)": 183, "6": 183, "0": 572}}, "sublimation": [{"change": "Mn2(C7H12N3)2(C5H5)2, crystal → Mn2(C7H12N3)2(C5H5)2, gas", "static_energy_kJ_per_mol": {"rev-vdW-DF2": 183.6, "r²SCAN-D4": 172.5, "r²SCAN+rVV10": 192.4, "PBE0-D4": 167.7, "range": "24.7 kJ/mol, 14% of their mean size"}, "enthalpy_at_298_K_kJ_per_mol": {"rev-vdW-DF2": 177.7, "r²SCAN-D4": 166.6, "r²SCAN+rVV10": 186.6, "PBE0-D4": 161.8, "range": "24.8 kJ/mol, 14% of their mean size"}, "entropy_at_298_K_and_1_bar_J_per_mol_K": 279, "zero_point_change_kJ_per_mol": -5.9}, {"change": "1/2 Mn2(C7H12N3)2(C5H5)2, crystal → MnC12H17N3 (the monomer), gas", "static_energy_kJ_per_mol": {"rev-vdW-DF2": 161.8, "r²SCAN-D4": 160.4, "r²SCAN+rVV10": 172.0, "PBE0-D4": 157.8, "range": "14.2 kJ/mol, 9% of their mean size"}, "enthalpy_at_298_K_kJ_per_mol": {"rev-vdW-DF2": 156.3, "r²SCAN-D4": 154.9, "r²SCAN+rVV10": 166.5, "PBE0-D4": 152.3, "range": "14.2 kJ/mol, 9% of their mean size"}, "entropy_at_298_K_and_1_bar_J_per_mol_K": 239, "zero_point_change_kJ_per_mol": -3.9}], "vapour_pressure_over_the_crystal": {"°C": [25, 200, 250, 300], "log10_Pa": {"r²SCAN-D4": [-9.3, 1.2, 2.9, 4.3], "r²SCAN+rVV10": [-11.7, -0.7, 1.1, 2.6], "PBE0-D4": [-8.6, 1.7, 3.3, 4.7]}, "K_at_which_it_is_133_Pa_(1_Torr)": {"rev-vdW-DF2": 526, "r²SCAN-D4": 500, "r²SCAN+rVV10": 557, "PBE0-D4": 486, "range": "71 K, 14% of their mean size"}, "share_of_the_molecules_there": {"Mn2(C7H12N3)2(C5H5)2": {"rev-vdW-DF2": 0.5, "r²SCAN-D4": 0.89, "r²SCAN+rVV10": 0.63, "PBE0-D4": 0.93}, "MnC12H17N3 (the monomer)": {"rev-vdW-DF2": 0.5, "r²SCAN-D4": 0.11, "r²SCAN+rVV10": 0.37, "PBE0-D4": 0.075}}}, "parts_of_the_first_static_energy_kJ_per_mol": {"parting_the_rigid_molecules_in_rev-vdW-DF2": 187.8, "their_relaxing_in_the_gas_in_rev-vdW-DF2": -4.2, "the_D4_term_of_r²SCAN-D4": 103.4, "the_D4_term_of_PBE0-D4": 165.3}, "in_rev-vdW-DF2": {"mean_bonds_Å": {"measured": {"Mn–N": 2.189, "Mn–C": 2.472, "Mn to Mn (bridged, and perhaps no bond)": 2.956}, "relaxed_crystal": {"Mn–N": 2.156, "Mn–C": 2.491, "Mn to Mn (bridged, and perhaps no bond)": 2.78}, "gas": {"Mn–N": 2.176, "Mn–C": 2.453, "Mn to Mn (bridged, and perhaps no bond)": 2.814}}, "crystal": {"density_g_per_cm3": 1.44, "short_contacts_between_molecules_Å": {"C···H": 2.61, "H···H": 2.29, "C···C": 3.53, "Mn···C": 4.16}, "lowest_optical_modes_at_Γ_cm-1": "31 37 43 48 58 63 64 70 75 77 82 85", "space_group": "P-1", "hall_symbol": "-P 1", "cell_Å_and_degrees": [8.054, 8.981, 9.192, 77.903, 66.535, 82.235], "fractional_sites": "Mn 0.8654 0.1167 0.0345; N 0.2907 0.2733 0.6681; N 0.9907 0.1869 0.7805; N 0.1620 0.1232 0.9307; C 0.2613 0.3628 0.5273; C 0.9575 0.2541 0.6357; C 0.4527 0.3018 0.6911; C 0.1333 0.2825 0.4879; C 0.4795 0.1874 0.8290; C 0.2997 0.1717 0.9741; C 0.8390 0.3602 0.1701; C 0.8163 0.2253 0.2872; C 0.7049 0.3697 0.1046; C 0.6667 0.1511 0.2960; C 0.5977 0.2401 0.1816; C 0.1502 0.1985 0.7879; H 0.3942 0.3728 0.4264; H 0.2059 0.4794 0.5504; H 0.8749 0.3633 0.6538; H 0.8741 0.1781 0.6161; H 0.4385 0.4192 0.7165; H 0.5696 0.2952 0.5766; H 0.2002 0.1725 0.4522; H 0.1055 0.3515 0.3848; H 0.5273 0.0749 0.7917; H 0.5842 0.2259 0.8595; H 0.3138 0.0867 0.0748; H 0.2553 0.2821 0.0185; H 0.9452 0.4399 0.1330; H 0.9032 0.1818 0.3541; H 0.6872 0.4585 0.0098; H 0.6138 0.0453 0.3757; H 0.4772 0.2186 0.1645"}, "gas": {"Mn2(C7H12N3)2(C5H5)2": {"search": "The learned potential OrbMol-v2 relaxed 16 shaken starts, with any groups turned, and no other isomer tried. DFT relaxed the shape that it has in the crystal's start, and the potential's lowest. The first ended lower. One ring was then turned halfway to its next atom and it was relaxed again, which gained under 0.3 kJ/mol, if anything.", "ligand_atoms_at_bonding_distance": "Mn has 5 C and 3 N (×2)", "dipole_D": 0.0, "symmetry_within_0.3_Å": {"symmetry_number": 1}, "lowest_modes_cm-1": "17 20 22 30 37 38 40 43 55 58 70 92", "structure_Å": "Mn -1.135 0.082 0.827; Mn 1.135 -0.082 -0.827; N -1.984 1.587 -2.688; N 1.984 -1.587 2.688; N -2.059 -0.186 -1.090; N 2.059 0.186 1.090; N -0.438 1.372 -0.866; N 0.438 -1.372 0.866; C -3.227 1.134 -3.305; C 3.227 -1.134 3.305; C -3.207 -0.797 -1.736; C 3.207 0.797 1.736; C -1.538 2.939 -3.010; C 1.538 -2.939 3.010; C -3.328 -0.383 -3.201; C 3.328 0.383 3.201; C -0.134 3.197 -2.480; C 0.134 -3.197 2.480; C -0.069 2.778 -1.014; C 0.069 -2.778 1.014; C -2.552 1.989 1.850; C -1.309 1.871 2.527; C -3.255 0.768 2.000; C -1.243 0.574 3.108; C -2.447 -0.116 2.771; C 2.552 -1.989 -1.850; C 1.309 -1.871 -2.527; C 3.255 -0.768 -2.000; C 1.243 -0.574 -3.108; C 2.447 0.116 -2.771; C -1.527 0.931 -1.574; C 1.527 -0.931 1.574; H -3.216 1.458 -4.359; H -4.103 1.616 -2.822; H 3.216 -1.458 4.359; H 4.103 -1.616 2.822; H -4.134 -0.520 -1.191; H -3.119 -1.895 -1.656; H 4.134 0.520 1.191; H 3.119 1.895 1.656; H -2.246 3.681 -2.583; H -1.573 3.055 -4.107; H 2.246 -3.681 2.583; H 1.573 -3.055 4.107; H -2.510 -0.838 -3.786; H -4.282 -0.729 -3.628; H 2.510 0.838 3.786; H 4.282 0.729 3.628; H 0.598 2.609 -3.059; H 0.112 4.264 -2.601; H -0.598 -2.609 3.059; H -0.112 -4.264 2.601; H 0.948 2.914 -0.610; H -0.741 3.422 -0.408; H -0.948 -2.914 0.610; H 0.741 -3.422 0.408; H -2.893 2.856 1.286; H -0.535 2.635 2.589; H -4.234 0.535 1.584; H -0.428 0.184 3.716; H -2.727 -1.117 3.100; H 2.893 -2.856 -1.286; H 0.535 -2.635 -2.589; H 4.234 -0.535 -1.584; H 0.428 -0.184 -3.716; H 2.727 1.117 -3.100"}, "MnC12H17N3 (the monomer)": {"search": "The learned potential OrbMol-v2 relaxed 24 shaken starts, with its groups turned and its ligands swung about the metal. DFT relaxed the shape that it has in the crystal's start, and the potential's lowest. The first ended lower, by 1.8 kJ/mol. One ring was then turned halfway to its next atom and it was relaxed again, which gained under 0.3 kJ/mol, if anything.", "net_unpaired_electrons": 5, "ligand_atoms_at_bonding_distance": "Mn has 5 C and 2 N", "dipole_D_in_r²SCAN": 4.4, "symmetry_within_0.3_Å": {"symmetry_number": 1, "is_chiral": true}, "lowest_modes_cm-1": "7 20 40 83 98 110 114 158 164 175 182 198", "structure_Å": "Mn -0.616 0.092 1.058; N 1.120 0.379 -2.389; N -0.244 1.252 -0.624; N 0.584 -0.820 -0.389; C 1.126 1.660 -3.084; C 2.055 -0.655 -2.812; C -0.359 2.538 -1.286; C 1.411 -1.944 -0.778; C -0.169 2.410 -2.797; C 1.591 -2.013 -2.294; C 0.513 0.276 -1.163; C 0.006 -1.000 3.218; C -0.911 -1.896 2.621; C -0.637 0.262 3.372; C -2.125 -1.195 2.382; C -1.969 0.140 2.866; H 1.234 1.458 -4.163; H 2.001 2.272 -2.778; H 3.081 -0.435 -2.447; H 2.093 -0.646 -3.915; H 0.390 3.254 -0.885; H -1.349 2.970 -1.062; H 0.949 -2.874 -0.405; H 2.410 -1.880 -0.295; H -1.014 1.850 -3.231; H -0.139 3.404 -3.271; H 0.631 -2.270 -2.772; H 2.325 -2.788 -2.566; H 1.034 -1.226 3.495; H -0.707 -2.927 2.339; H -0.212 1.148 3.840; H -3.030 -1.609 1.943; H -2.738 0.909 2.891"}}}, "doubts": ["Some of these results are doubtful; see the notes after them."], "notes_on_the_results": {"doubts": ["In the relaxed crystal Mn to Mn (bridged, and perhaps no bond) is over 4% from the measured length, so the spin, the functional or the measured structure may be wrong.", "Free MnC12H17N3 (the monomer) has 1 mode under 15 cm⁻¹ in size. Unless it's only a group's turning, such a mode swings too far in the harmonic model, and each may overstate the pressure two to four times."]}, "run_times": ["r²SCAN single point on a molecule, to choose its spin, in VASP, 12 runs (33 to 66 atoms): 56 to 1,092 s each on 16 vCPUs (AMD EPYC, Intel Xeon).", "rev-vdW-DF2 relaxation of a crystal and its cell in VASP (66 atoms): 1,733 s on 16 vCPUs (AMD EPYC).", "rev-vdW-DF2 force constants of a crystal by finite differences in VASP, 8 runs (198 atoms): 8,912 to 12,951 s each on 16 vCPUs (AMD EPYC, Intel Xeon).", "phonons and free energies from the force constants, in Phonopy (66 atoms): 3 s on 4 vCPUs (Intel Xeon).", "single points on a crystal, up to r²SCAN+rVV10, in VASP (66 atoms): 541 s on 16 vCPUs (AMD EPYC).", "single points on a crystal, up to PBE0, in VASP (66 atoms): 4,524 s on 16 vCPUs (Intel Xeon).", "rev-vdW-DF2 single point on a molecule in its crystal's shape, in VASP (66 atoms): 318 s on 16 vCPUs (AMD EPYC).", "a search of a molecule's shapes, with the learned potential OrbMol-v2, 4 runs (33 to 66 atoms): 48 to 251 s each on 8 vCPUs (AMD EPYC, Intel Xeon).", "rev-vdW-DF2 relaxation of a molecule in VASP, 6 runs (33 to 66 atoms): 1,292 to 7,939 s each on 16 vCPUs (AMD EPYC, Intel Xeon).", "rev-vdW-DF2 force constants of a molecule by finite differences in VASP, 11 runs (33 to 66 atoms): 4,637 to 10,584 s each on 16 vCPUs (AMD EPYC, Intel Xeon).", "single points on a molecule, up to r²SCAN+rVV10, in VASP, 2 runs (33 to 66 atoms): 1,485 to 4,411 s each on 16 vCPUs (AMD EPYC).", "single points on a molecule, up to PBE0, in VASP, 2 runs (33 to 66 atoms): 1,977 to 3,403 s each on 16 vCPUs (AMD EPYC, Intel Xeon)."]}